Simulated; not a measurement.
{"formula": "La2Hf2O7", "space_group": "Fd-3m", "property": "point defect", "of": {"defect": "F on O's site", "site": ["O", "48f", 0.42, 0.125, 0.125]}, "method": {"name": "r²SCAN supercell at one k-point, searched from several starting structures in PBEsol, relaxed in VASP, given its energies by single points in our DFT code, corrected for its size, and set against HSE06's band edges", "program": "VASP 6.6.1 for the supercells' structures, with our DFT code for their energies, our DFT code for the band edges and the permittivity, and pydefect 0.10.1 for the correction", "known_error": "Twenty donors' levels were 0.15 eV from measured ones on average, but the seven deeper than 0.1 eV were 0.4 off and the worst 1.4; formation energies were 0.5 eV off for Schottky and Frenkel pairs, nearly all in halides, and a like calculation of neutral oxygen vacancies was 0.8 eV off. All those tests but the oxygen vacancies' had VASP's energies for the supercells, and not our DFT code's. The cells weren't relaxed again in our DFT code, which would usually change the energies only slightly."}, "notes": ["The remaining notes are on the crystal's structure and ground state.", "The gap in r²SCAN is typically 20 to 30% too narrow, by our tests."], "caution": "Some of these results are doubtful; see the notes after them.", "values": {"host_band_gap_eV": 5.98, "stable_charges": null, "transition_levels": [{"charges": "+1/0", "above_valence_band_eV": null, "below_conduction_band_eV": null}], "formation_energy_with_fermi_level_at_valence_band_top_eV": {"+1": -4.07, "0": null}, "formation_energy_with_fermi_level_in_mid_gap_eV": -1.08, "growth_for_these_energies": {"favours_the_defect": "most", "chemical_potentials_from_elements_at_0_K_eV": {"F": -5.59, "O": -5.67}, "in_equilibrium_with": ["solid HfO₂ from the Materials Project", "solid LaF₃ from the Materials Project", "solid Hf₆O (structure by analogy)"]}}, "structure": {"origin_choice": 2, "cell": {"a": 10.773}, "sites": [["La", "16c", 0, 0, 0], ["Hf", "16d", 0.5, 0.5, 0.5], ["O", "8a", 0.125, 0.125, 0.125], ["O", "48f", 0.42, 0.125, 0.125]], "relaxed_in": "r²SCAN", "starting_structure": "a calculated one from the Materials Project"}, "ground_state": {"method": "r²SCAN", "program": "our DFT code", "energy_above_hull_meV_per_atom": 0, "magnetic_order": "none"}, "notes_on_the_results": {"notes": ["Charges from +1 to −1 were calculated, in a supercell of 88 atoms whose images lie 10.8 Å apart. There, at one mean-value k-point, away from Γ, VASP relaxed nine defect structures with PBEsol, and then, with r²SCAN, the best at each charge that the defect held. A relaxation stops, often at its first step in the second functional, once it is predicted to gain under 4 meV more in the first or 8 meV in the second, and that gain is counted. One that runs out of steps may have up to 50 meV left. The size correction (after Kumagai and Oba) uses a static permittivity of 27. Of two sites it is on the one that is lowest at a charge of +1, by 0.71 eV in PBEsol. Its other charges were started only there, and on another site its levels may differ.", "Aligned by the mean electrostatic potential, HSE06's valence-band top lies 0.73 eV below r²SCAN's, and its conduction-band bottom 0.39 eV above r²SCAN's, whose gap is 4.86 eV with the supercell's settings. These values leave out spin–orbit coupling, which narrows the ground state's gap by 0.06 eV. Unless it is said below, a deep level stays put while those edges move, so its depth changes by that edge's shift.", "The formation energies and levels are from single points in our DFT code with r²SCAN, at the same k-point, on the structures that VASP relaxed: the perfect cell's and the defect's at charges of +1, 0 and −1. The elements' energies are our DFT code's too, as the chemical potentials are. The structures, the spins, the orbitals that decide which states count and the trapped electron's binding are VASP's. So are r²SCAN's own gap and band edges above.", "The level (+1/0) isn't settled: at a charge of 0, the search for a trapped electron found only one that has at most a quarter of its orbital on any one atom, and whose depth this method can't give. Such a carrier can still be a small polaron that one atom shares with its neighbours. By r²SCAN or r²SCAN+rVV10, with the self-interaction taken out, most that we examined had over two thirds of their orbital on seven atoms. Whatever that state's energy, the charges +1 and −1 cross 4.71 eV above the valence-band top and 1.27 eV below the conduction-band bottom, so the donor level is at least that deep.", "At a charge of +1, it has 2 Hf at 2.20 Å and 2 La at 2.87 Å, where O had 2 Hf at 2.09 Å and 2 La at 2.64 Å. At a charge of −1, it has 2 Hf at 2.21 to 2.28 Å and 2 La at 2.84 Å, where O had 2 Hf at 2.09 Å and 2 La at 2.64 Å.", "Much of the conduction-band bottom lies on La, whose 4f levels r²SCAN misplaces, so the defect's levels are less sure than usual.", "These further numbers aren't settled. A state at a charge of 0 isn't counted, since a carrier might trap itself more deeply. If it is counted, then by r²SCAN's own states, at +1, 0 and −1, the metastable (+1/0) lies 1.03 eV below the conduction-band bottom. At a charge of 0 the search for a trapped electron found one that is bound by 0.90 eV, but only 23% of it lies on its leading atom. The distortion that traps the electron costs 1.48 eV, so that its light would peak at 3.60 eV.", "Whether a charge more negative than 0 is stable isn't known, since that turns on an energy that this method can't give.", "These numbers aren't settled, and are only for information. The charges that came out stable are +1 and −1. With the Fermi level at the valence-band top, the formation energy came out at 1.89 eV or less at a charge of 0 and 5.35 eV at −1. A bound isn't a run's energy, but that of the next charge with a weakly bound carrier added. Counted from the valence-band top, the runs put the level (+1/−1) at 4.71 eV.", "F₂ and O₂ are taken as no richer than at 1000 K and 1 bar, and all else is at 0 K. With the Fermi level less than 4.07 eV above the valence-band top its energy is below zero, so it would form until it had pushed the Fermi level back.", "Only the nearest neighbours are listed, so longer bonds may be left out. HSE06 often makes so wide a gap too narrow, by a few tenths of an eV or, in the widest, by over 2 eV, so levels may lie further from one edge or both than is given, and one just inside the true gap may be missed. The edges' error also passes into the formation energies of charged states, and of those with a shallow or localised carrier.", "The remaining notes are on the crystal's structure and ground state.", "Learned potentials relaxed some other structures of this formula and put them higher, and DFT didn't calculate them, so one may still be lower."]}, "run_times": {"this_property": ["Our DFT code, HSE06 single point with band energies (22 atoms, 16 k-points, bands at 1 k-point): 55 s on 16 vCPUs (AMD EPYC).", "Our DFT code, r²SCAN single point with band energies (22 atoms, 4×4×4 k-mesh, bands at 4 k-points): 9 s on 4 vCPUs (AMD EPYC).", "Our DFT code, r²SCAN DFPT Γ-point phonons, permittivity and Born charges with their ground state (22 atoms, 3×3×3 k-mesh, further k-points of its own for the field's response): 45 s on 16 vCPUs (AMD EPYC).", "pydefect, finite-size charge corrections, 11 runs: 2 to 4 s each on 4 vCPUs, summing to 29 s.", "Our DFT code, r²SCAN single point, 4 runs (88 atoms, 1 k-point): from 90 s to 3.8 min (spin-polarised) on 4 vCPUs (Intel Xeon), summing to 11 min.", "Its runs, timed or not, include those on the perfect crystal, and any on an element, but not those behind its hull of competing phases."]}}